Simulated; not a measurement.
{"series": "Core levels of the products of the adsorption of SiH3(NSi2H6) on Ru(0001)", "what_changes": "how the surface is ended", "about": "These values are gathered from the members' own records, and the series may have further members that aren't given here. A pair of members is compared in the methods that have both. The methods disagree on it if two put it in opposite orders, each by more than any stated margin, and it's otherwise too close to tell if one is within that margin. Signs are counted likewise. A percentage is null where the mean size is within the margin. Agreement between methods doesn't show that they're right.", "quantities": [{"quantity": "Si 2p3/2 binding energy from the Fermi level, in eV", "methods_and_checks": ["Plane-wave PAW DFT in VASP 6.6.1, as the difference of total energies with and without a core hole, corrected on a surface for the hole's periodic images. Each functional takes the same structure, which r²SCAN+rVV10 in our DFT code relaxed, mostly from a learned potential's proposal. Each element's binding energies are tied to one measured line, so the functionals' agreement on their size shows little, and it's their changes between members that test them. The runs have a frozen core, and on our test molecules r²SCAN's 2p shifts of Al, Si, P and S were on average 6 to 7% larger than all-electron PySCF's, by up to 0.6 eV, and some metals' were off by as large a share or more. A small shift whose initial- and final-state parts nearly cancel can be off by a larger one. A member with unlike atoms of an element gives the sort that its note names. Unless the quantity names an element, that atom can be of another element from one member to the next, as the one that binds comes first. Outside metals each face has its own zero, its vacuum level, so a change of binding energy between faces includes that of their potentials, and spectra wouldn't show it as it stands. Members can differ in their site and coverage, and their own records have the known errors."], "members": [{"member": "bare Ru(0001)", "note": "2p3/2 of Si in H6NSi3, bonded to 2 H and N, and to 2 Ru of the surface; its sort is unchecked against measurements", "r²SCAN": 99.96, "RPBE": 99.98, "PBEsol": 100.01}, {"member": "Ru(0001), with a quarter layer of O in hcp hollows (2×2)", "note": "2p3/2 of Si in H4NSi3, bonded to H and N, and to O and 2 Ru of the surface; its sort is unchecked against measurements", "r²SCAN": 100.98, "RPBE": 100.94, "PBEsol": 100.94}], "agreement": {"margin": 0.1, "all methods": {"on_each_member's_sign": {"agree": 2, "disagree": 0}, "on_each_pair's_order": {"agree": 1, "disagree": 0}}, "RPBE against r²SCAN": {"on_each_member's_sign": {"agree": 2, "disagree": 0}, "on_each_pair's_order": {"agree": 1, "disagree": 0}, "mean_difference": -0.01, "mean_absolute_difference_as_percent_of_the_mean_size": 0.0, "mean_absolute_difference_in_changes_between_members_as_percent_of_their_mean_size": 5.9}, "PBEsol against r²SCAN": {"on_each_member's_sign": {"agree": 2, "disagree": 0}, "on_each_pair's_order": {"agree": 1, "disagree": 0}, "mean_difference": 0.005, "mean_absolute_difference_as_percent_of_the_mean_size": 0.0, "mean_absolute_difference_in_changes_between_members_as_percent_of_their_mean_size": 8.8}}}, {"quantity": "shift from free SiH3(NSi2H6)'s Si bonded to 3 H and N, in eV", "methods_and_checks": ["Plane-wave PAW DFT in VASP 6.6.1, as the difference of total energies with and without a core hole, corrected on a surface for the hole's periodic images. Each functional takes the same structure, which r²SCAN+rVV10 in our DFT code relaxed, mostly from a learned potential's proposal. Each element's binding energies are tied to one measured line, so the functionals' agreement on their size shows little, and it's their changes between members that test them. The runs have a frozen core, and on our test molecules r²SCAN's 2p shifts of Al, Si, P and S were on average 6 to 7% larger than all-electron PySCF's, by up to 0.6 eV, and some metals' were off by as large a share or more. A small shift whose initial- and final-state parts nearly cancel can be off by a larger one. A member with unlike atoms of an element gives the sort that its note names. Unless the quantity names an element, that atom can be of another element from one member to the next, as the one that binds comes first. Outside metals each face has its own zero, its vacuum level, so a change of binding energy between faces includes that of their potentials, and spectra wouldn't show it as it stands. Members can differ in their site and coverage, and their own records have the known errors."], "members": [{"member": "bare Ru(0001)", "note": "2p3/2 of Si in H6NSi3, bonded to 2 H and N, and to 2 Ru of the surface; counted from free SiH3(NSi2H6)'s Si bonded to 3 H and N; its sort is unchecked against measurements", "r²SCAN": -2.15, "RPBE": -2.23, "PBEsol": -1.92}, {"member": "Ru(0001), with a quarter layer of O in hcp hollows (2×2)", "note": "2p3/2 of Si in H4NSi3, bonded to H and N, and to O and 2 Ru of the surface; counted from free SiH3(NSi2H6)'s Si bonded to 3 H and N; its sort is unchecked against measurements", "r²SCAN": -0.97, "RPBE": -1.12, "PBEsol": -0.86}], "agreement": {"margin": 0.1, "all methods": {"on_each_member's_sign": {"agree": 2, "disagree": 0}, "on_each_pair's_order": {"agree": 1, "disagree": 0}}, "RPBE against r²SCAN": {"on_each_member's_sign": {"agree": 2, "disagree": 0}, "on_each_pair's_order": {"agree": 1, "disagree": 0}, "mean_difference": -0.115, "mean_absolute_difference_as_percent_of_the_mean_size": 7.4, "mean_absolute_difference_in_changes_between_members_as_percent_of_their_mean_size": 5.9}, "PBEsol against r²SCAN": {"on_each_member's_sign": {"agree": 2, "disagree": 0}, "on_each_pair's_order": {"agree": 1, "disagree": 0}, "mean_difference": 0.17, "mean_absolute_difference_as_percent_of_the_mean_size": 10.9, "mean_absolute_difference_in_changes_between_members_as_percent_of_their_mean_size": 10.2}}}, {"quantity": "N 1s binding energy from the Fermi level, in eV", "methods_and_checks": ["Plane-wave PAW DFT in VASP 6.6.1, as the difference of total energies with and without a core hole, corrected on a surface for the hole's periodic images. Each functional takes the same structure, which r²SCAN+rVV10 in our DFT code relaxed, mostly from a learned potential's proposal. Each element's binding energies are tied to one measured line, so the functionals' agreement on their size shows little, and it's their changes between members that test them. The runs have a frozen core, and on our test molecules r²SCAN's 2p shifts of Al, Si, P and S were on average 6 to 7% larger than all-electron PySCF's, by up to 0.6 eV, and some metals' were off by as large a share or more. A small shift whose initial- and final-state parts nearly cancel can be off by a larger one. A member with unlike atoms of an element gives the sort that its note names. Unless the quantity names an element, that atom can be of another element from one member to the next, as the one that binds comes first. Outside metals each face has its own zero, its vacuum level, so a change of binding energy between faces includes that of their potentials, and spectra wouldn't show it as it stands. Members can differ in their site and coverage, and their own records have the known errors."], "members": [{"member": "bare Ru(0001)", "note": "1s of N in H6NSi3, bonded to 3 Si, and to Ru of the surface; its sort is unchecked against measurements", "r²SCAN": 397.22, "RPBE": 397.28, "PBEsol": 397.46}, {"member": "Ru(0001), with a quarter layer of O in hcp hollows (2×2)", "note": "1s of N in H4NSi3, bonded to 3 Si, and to 2 Ru of the surface; its sort is unchecked against measurements", "r²SCAN": 397.3, "RPBE": 397.37, "PBEsol": 397.58}], "agreement": {"margin": 0.1, "all methods": {"on_each_member's_sign": {"agree": 2, "disagree": 0}, "on_each_pair's_order": {"agree": 0, "disagree": 0, "too_close_to_tell": 1}}, "RPBE against r²SCAN": {"on_each_member's_sign": {"agree": 2, "disagree": 0}, "on_each_pair's_order": {"agree": 0, "disagree": 0, "too_close_to_tell": 1}, "mean_difference": 0.065, "mean_absolute_difference_as_percent_of_the_mean_size": 0.0, "mean_absolute_difference_in_changes_between_members_as_percent_of_their_mean_size": null}, "PBEsol against r²SCAN": {"on_each_member's_sign": {"agree": 2, "disagree": 0}, "on_each_pair's_order": {"agree": 0, "disagree": 0, "too_close_to_tell": 1}, "mean_difference": 0.26, "mean_absolute_difference_as_percent_of_the_mean_size": 0.1, "mean_absolute_difference_in_changes_between_members_as_percent_of_their_mean_size": null}}}, {"quantity": "shift from free SiH3(NSi2H6)'s N bonded to 3 Si, in eV", "methods_and_checks": ["Plane-wave PAW DFT in VASP 6.6.1, as the difference of total energies with and without a core hole, corrected on a surface for the hole's periodic images. Each functional takes the same structure, which r²SCAN+rVV10 in our DFT code relaxed, mostly from a learned potential's proposal. Each element's binding energies are tied to one measured line, so the functionals' agreement on their size shows little, and it's their changes between members that test them. The runs have a frozen core, and on our test molecules r²SCAN's 2p shifts of Al, Si, P and S were on average 6 to 7% larger than all-electron PySCF's, by up to 0.6 eV, and some metals' were off by as large a share or more. A small shift whose initial- and final-state parts nearly cancel can be off by a larger one. A member with unlike atoms of an element gives the sort that its note names. Unless the quantity names an element, that atom can be of another element from one member to the next, as the one that binds comes first. Outside metals each face has its own zero, its vacuum level, so a change of binding energy between faces includes that of their potentials, and spectra wouldn't show it as it stands. Members can differ in their site and coverage, and their own records have the known errors."], "members": [{"member": "bare Ru(0001)", "note": "1s of N in H6NSi3, bonded to 3 Si, and to Ru of the surface; counted from free SiH3(NSi2H6)'s N bonded to 3 Si; its sort is unchecked against measurements", "r²SCAN": -1.6, "RPBE": -1.66, "PBEsol": -1.38}, {"member": "Ru(0001), with a quarter layer of O in hcp hollows (2×2)", "note": "1s of N in H4NSi3, bonded to 3 Si, and to 2 Ru of the surface; counted from free SiH3(NSi2H6)'s N bonded to 3 Si; its sort is unchecked against measurements", "r²SCAN": -1.36, "RPBE": -1.41, "PBEsol": -1.12}], "agreement": {"margin": 0.1, "all methods": {"on_each_member's_sign": {"agree": 2, "disagree": 0}, "on_each_pair's_order": {"agree": 1, "disagree": 0}}, "RPBE against r²SCAN": {"on_each_member's_sign": {"agree": 2, "disagree": 0}, "on_each_pair's_order": {"agree": 1, "disagree": 0}, "mean_difference": -0.055, "mean_absolute_difference_as_percent_of_the_mean_size": 3.7, "mean_absolute_difference_in_changes_between_members_as_percent_of_their_mean_size": 4.2}, "PBEsol against r²SCAN": {"on_each_member's_sign": {"agree": 2, "disagree": 0}, "on_each_pair's_order": {"agree": 1, "disagree": 0}, "mean_difference": 0.23, "mean_absolute_difference_as_percent_of_the_mean_size": 15.5, "mean_absolute_difference_in_changes_between_members_as_percent_of_their_mean_size": 8.3}}}, {"quantity": "shift from the substrate's own line, of a surface atom that the species has changed, in eV", "methods_and_checks": ["Plane-wave PAW DFT in VASP 6.6.1, as the difference of total energies with and without a core hole, corrected on a surface for the hole's periodic images. Each functional takes the same structure, which r²SCAN+rVV10 in our DFT code relaxed, mostly from a learned potential's proposal. Each element's binding energies are tied to one measured line, so the functionals' agreement on their size shows little, and it's their changes between members that test them. The runs have a frozen core, and on our test molecules r²SCAN's 2p shifts of Al, Si, P and S were on average 6 to 7% larger than all-electron PySCF's, by up to 0.6 eV, and some metals' were off by as large a share or more. A small shift whose initial- and final-state parts nearly cancel can be off by a larger one. A member with unlike atoms of an element gives the sort that its note names. Unless the quantity names an element, that atom can be of another element from one member to the next, as the one that binds comes first. Outside metals each face has its own zero, its vacuum level, so a change of binding energy between faces includes that of their potentials, and spectra wouldn't show it as it stands. Members can differ in their site and coverage, and their own records have the known errors."], "members": [{"member": "bare Ru(0001)", "note": "3d5/2 of surface Ru bonded to 9 Ru, and to N and Si of the species; its sort is unchecked against measurements", "r²SCAN": -0.07, "RPBE": -0.06, "PBEsol": -0.07}, {"member": "Ru(0001), with a quarter layer of O in hcp hollows (2×2)", "note": "3d5/2 of surface Ru bonded to H and 9 Ru, and to N and Si of the species; its sort is unchecked against measurements", "r²SCAN": -0.08, "RPBE": -0.08, "PBEsol": -0.09}], "agreement": {"margin": 0.1, "all methods": {"on_each_member's_sign": {"agree": 0, "disagree": 0, "too_close_to_tell": 2}, "on_each_pair's_order": {"agree": 0, "disagree": 0, "too_close_to_tell": 1}}, "RPBE against r²SCAN": {"on_each_member's_sign": {"agree": 0, "disagree": 0, "too_close_to_tell": 2}, "on_each_pair's_order": {"agree": 0, "disagree": 0, "too_close_to_tell": 1}, "mean_difference": 0.005, "mean_absolute_difference_as_percent_of_the_mean_size": null, "mean_absolute_difference_in_changes_between_members_as_percent_of_their_mean_size": null}, "PBEsol against r²SCAN": {"on_each_member's_sign": {"agree": 0, "disagree": 0, "too_close_to_tell": 2}, "on_each_pair's_order": {"agree": 0, "disagree": 0, "too_close_to_tell": 1}, "mean_difference": -0.005, "mean_absolute_difference_as_percent_of_the_mean_size": null, "mean_absolute_difference_in_changes_between_members_as_percent_of_their_mean_size": null}}}]}